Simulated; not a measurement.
{"step": "CH3C(C)C(CH2)CH2* → CH3C(C)C(CH)CH2* + H*", "face": "Ru(10-15)", "about": "Part of a network of reactions for the thermal atomic layer deposition of Ru on itself. The slab was cut from the crystal at rev-vdW-DF2's lattice (a = 2.711, c = 4.276 Å), and is 7.2 Å thick, with its lowest 50% of atoms held. It has narrow (0001) terraces, between steps of both close-packed sorts. In rev-vdW-DF2's tests of this slab with Cl, CO and an adatom, a finer k-mesh than the energies' moved an energy of adsorption by up to 0.01 eV (0.6%), a wider cell (where the site was the same) by 0.01 eV (0.6%), and more held layers by 0.13 eV (7.0%), where the percentages are of those energies' mean size.", "method": "Plane-wave PAW DFT in our DFT code. rev-vdW-DF2 made the structures and vibrations, from starts that learned potentials proposed, and r²SCAN+rVV10, optB88-vdW and RPBE are single points on those structures. optB88-vdW is close kin to rev-vdW-DF2, so their agreement shows little, and RPBE has no dispersion, so it binds large fragments too weakly. A star marks what is adsorbed. Each fragment is alone in its cell on a clean face, where a film that grows is crowded and rough. Energies are electronic, with no zero-point energy unless they say so. The slab is Ru80, with its lowest 40 atoms held, in a cell of 1.35 nm² by 25 Å, with a dipole correction. Its k-mesh is 2×2 shifted for structures and 3×3 for energies, which are extrapolated from a Gaussian smearing of 0.2 eV. Each energy had a search for lower electronic states. rev-vdW-DF2's also tested for a magnet, and the other methods have spin only where it found one. Wavenumbers are with the slab held still, so by the reduced mass the stretch of a bond to one of its atoms is too low, by up to about half where that atom is much the lighter. Reactants and products are each at their lowest found, and apart, from runs that aren't among those timed here. Atoms count as bonded within 1.22 times the sum of their covalent radii plus 0.1 Å, and hollows of different stacking aren't told apart.", "search": "The learned potential PET-MAD began 18 scans and 40 guesses with the bonds half made, and refined the lowest, which it also tried at 24 other places. Another learned potential climbed from 32 copies of the lowest tops. DFT tried 4 of the lowest paths, and a lower one may exist. Moves between sites and conformers are taken to be faster than the step. One calculator jumped between all these structures, which is the likely cause of any warning on its trajectory's energy.", "known_errors": ["Against 15 barriers of small molecules on Ru, Rh, Ir and NiAl, derived from measurements (three are those of functionals that match molecular beams, one of them RPBE), the mean absolute error was 0.41 eV (46% of the mean size) in rev-vdW-DF2, 0.50 (55%) in r²SCAN+rVV10, 0.35 (39%) in optB88-vdW and 0.16 (18%) in RPBE. On average rev-vdW-DF2 put the 7 from the gas 0.56 eV (77%) too low, the 5 splittings on the surface 0.29 eV (31%) too low and the 3 recombinations 0.28 eV (22%) too high. In rev-vdW-DF2, 29 differences between them of over 0.2 eV (0.87 on average) were 58% off, and 86% had the right sign. So rev-vdW-DF2 missed our pass mark (0.2 eV and 25%, with differences under 50% off and 85% right in sign). RPBE met it. Trends between faces are barely tested. No measured case had a halogen, a precursor or a large ligand, or was on Mo or a silicide.", "A random 162 steps were searched again on PET-MAD alone, about three times as hard and from another seed. In rev-vdW-DF2 its top was over 0.1 eV lower (about 14% of a typical barrier) in 24, and that much higher in 11. Only 10 of the lower ones were converged saddles that lead to the products, and those were at most 0.5 eV lower.", "As a test of the program alone, VASP made r²SCAN+rVV10 single points on the same structures for 1099 steps of smaller fragments without spin. Its barriers differed from our DFT code's by a mean 0.004 eV (0.6% of their mean size), and by at most 0.03."], "outcome": "The top is a saddle that was converged on DFT's forces, with a negative curvature along its mode. DFT relaxations from its two sides gave the structures before and after it. Those could stop at 0.05 eV/Å, so either may be a shelf and no true minimum.", "top_above_the_reactants_eV": {"rev-vdW-DF2": 1.02, "r²SCAN+rVV10": 1.09, "optB88-vdW": 1.1, "RPBE": 1.04, "range": "0.08 eV, 8% of their mean size (0.08 eV without RPBE)"}, "reaction_energy_eV": {"rev-vdW-DF2": 0.21, "r²SCAN+rVV10": 0.15, "optB88-vdW": 0.42, "RPBE": 0.33, "range": "0.27 eV, 97% of their mean size (0.27 eV without RPBE)", "signs": "agree"}, "rates": {"about": "By transition-state theory, at kT/h over the highest in free energy of the top and the two sides, with no tunnelling, diffusion or count of equivalent paths. Where two fragments meet, a constant is per site, and is to be multiplied by both coverages. The adsorbate's atoms vibrate harmonically on a rigid slab, with imaginary modes and those under 50 cm⁻¹ raised to that, which understates the entropy of what is loosely bound.", "°C": [200, 300, 400], "forward": {"rev-vdW-DF2_zero_point_change_to_the_top_eV": -0.15, "rev-vdW-DF2_prefactor_over_the_top_at_300_°C_per_s": "5.3e+12", "log10_rate_constant_per_s": {"rev-vdW-DF2": [3.3, 5.0, 6.2], "r²SCAN+rVV10": [2.6, 4.4, 5.7], "optB88-vdW": [2.5, 4.4, 5.7], "RPBE": [3.1, 4.8, 6.1], "range": [0.8, 0.6, 0.5], "range_without_RPBE": [0.8, 0.6, 0.5]}}, "backward": {"rev-vdW-DF2_zero_point_change_to_the_top_eV": 0.08, "rev-vdW-DF2_prefactor_over_the_top_at_300_°C_per_s": "6.1e+12", "log10_rate_constant_per_s": {"rev-vdW-DF2": [3.2, 4.9, 6.1], "r²SCAN+rVV10": [1.9, 3.8, 5.2], "optB88-vdW": [4.7, 6.1, 7.1], "RPBE": [4.3, 5.8, 6.9], "range": [2.8, 2.3, 1.9], "range_without_RPBE": [2.8, 2.3, 1.9]}}}, "in_rev-vdW-DF2": {"apart": {"CH3C(C)C(CH2)CH2*": "C to 3 Ru; C to 1 Ru (×3); C to 2 Ru", "CH3C(C)C(CH)CH2*": "C to 4 Ru; C to 1 Ru (×3); C to 3 Ru; H to 1 Ru", "H*": "H to 2 Ru"}, "along_the_path": {"before": {"eV_against_the_top_on_the_structures_mesh": -1.01, "parting_C8–H10_Å": 1.09, "bonded": "C to 3 Ru; C to 1 Ru (×3); C to 2 Ru"}, "top": {"eV_against_the_top_on_the_structures_mesh": 0.0, "parting_C8–H10_Å": 1.64, "bonded": "C to 3 Ru; C to 1 Ru (×3); C to 2 Ru; H to 1 Ru"}, "after": {"eV_against_the_top_on_the_structures_mesh": -0.56, "parting_C8–H10_Å": 2.77, "bonded": "C to 3 Ru; C to 1 Ru (×3); C to 2 Ru; H to 2 Ru"}}, "at_the_top": {"bonds_to_the_slab_Å": {"C1–Ru(s)": [2.02, 2.04, 2.09], "C2–Ru(s)": [2.37], "C7–Ru(s)": [2.15], "C8–Ru(s)": [2.06, 2.24], "H10–Ru(s)": [1.67], "C11–Ru(s)": [2.23]}, "own_bonds_Å": {"C1–C2": 1.45, "C2–C3": 1.52, "C2–C7": 1.51, "C7–C8": 1.44, "C7–C11": 1.43}, "bader_charge_e": -0.91, "bader_charges_e": {"C1": -0.51, "C2": -0.07, "C3": 0.03, "C7": -0.06, "C8": -0.29, "C11": -0.16}, "work_function_eV": {"clean": 4.87, "with_it": 4.48}, "d_band_centre_of_the_bonded_atoms_when_clean_eV": -1.45, "largest_move_of_a_slab_atom_Å": 0.14, "wavenumbers_cm-1": "882i 128 154 182 205 237 270 312 333 383 388 519 529 548 613 628 702 739 782 864 931 951 988 1055 1072 1214 1248 1301 1341 1409 1410 1413 1777 2901 2962 3010 3014 3070 3108", "structure_Å": "C1 0.00 0.00 0.00; C2 0.82 -0.37 1.13; C3 0.33 -1.39 2.13; H4 -0.47 -0.94 2.75; H5 -0.09 -2.27 1.63; H6 1.14 -1.72 2.80; C7 1.76 0.68 1.68; C8 3.12 0.23 1.54; H9 3.96 0.49 2.19; H10 3.20 -1.41 1.57; C11 1.45 2.06 1.85; H12 2.09 2.65 2.50; H13 0.40 2.38 1.78; Ru(s) 0.53 -1.35 -1.50; Ru(s) 0.24 1.42 -1.45; Ru(s) -1.90 -0.21 -0.64; Ru(s) 2.77 -1.08 -0.01; Ru(s) 2.55 1.68 -0.06"}}, "run_times": ["a search for a fragment's poses with the learned potential PET-MAD (93 atoms): 829 s on 16 vCPUs (AMD EPYC).", "a search for a step's saddles with the learned potential PET-MAD (93 atoms): 959 s on 16 vCPUs (AMD EPYC).", "rev-vdW-DF2 search for a saddle and its ends in our DFT code, with the learned potential PET-MAD choosing the steps, 2 runs (93 atoms): 635 to 1,232 s each on 16 vCPUs (AMD EPYC).", "rev-vdW-DF2 relaxation of a slab in our DFT code (80 atoms): 45 s on 16 vCPUs (AMD EPYC).", "rev-vdW-DF2 single point on a slab in our DFT code, with a search for lower electronic states, 3 runs (80 to 93 atoms): 31 to 526 s each on 16 vCPUs (AMD EPYC).", "r²SCAN+rVV10 single point on a slab in our DFT code, with a search for lower electronic states, 2 runs (80 to 93 atoms): 170 to 644 s each on 16 vCPUs (AMD EPYC, Intel Xeon).", "optB88-vdW single point on a slab in our DFT code, with a search for lower electronic states, 2 runs (80 to 93 atoms): 45 to 97 s each on 16 vCPUs (AMD EPYC).", "RPBE single point on a slab in our DFT code, with a search for lower electronic states, 2 runs (80 to 93 atoms): 39 to 80 s each on 16 vCPUs (AMD EPYC, Intel Xeon).", "searches for saddles and their ends with a learned potential, and not DFT (93 atoms): 23 s on one shared H100.", "rev-vdW-DF2 force constants of an adsorbate by finite differences in our DFT code, 3 runs (93 atoms): 531 to 2,482 s each on 16 vCPUs (AMD EPYC, Intel Xeon)."]}